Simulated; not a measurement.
{"formula": "La3AgAl3", "space_group": "C2/m", "property": "electric field gradients and quadrupole couplings", "method": {"name": "r²SCAN", "program": "dft", "known_error": "In our tests on 74 crystals, 83 quadrupole couplings of various elements lay typically 10% from the measured ones, and within 25% four times in five, though small ones can be far off."}, "notes": ["The gradients are for atoms at rest. Vzz is the tensor's principal value of largest size. A coupling is the size of eQVzz/h, for the isotope's tabulated quadrupole moment Q (Stone, IAEA, INDC(NDS)-0833, 2021). A site's number counts its element's sites in the structure's order.", "At La1, La2, La3 and Ag, a coarser mesh of k-points may change the gradient by up to a quarter, or by 0.04 × 10²¹ V/m² where it is small."], "caution": "Some of these results are doubtful; see the notes after them.", "values": {"sites": {"La1": {"Vzz_1e21_V_per_m2": -14.9, "asymmetry": 0.59, "isotope": "139La", "quadrupole_coupling_size_MHz": 74.2, "highest_NQR_line_MHz": 15.3}, "La2": {"Vzz_1e21_V_per_m2": -15.7, "asymmetry": 0.84, "isotope": "139La", "quadrupole_coupling_size_MHz": 78.1, "highest_NQR_line_MHz": 15.5}, "La3": {"Vzz_1e21_V_per_m2": 12.2, "asymmetry": 0.79, "isotope": "139La", "quadrupole_coupling_size_MHz": 60.8, "highest_NQR_line_MHz": 12.1}, "Ag": {"Vzz_1e21_V_per_m2": -3.55, "asymmetry": 0.36}, "Al1": {"Vzz_1e21_V_per_m2": 0.29, "asymmetry": 0.11, "Vzz_axis": "towards a neighbouring Ag", "isotope": "27Al", "quadrupole_coupling_size_MHz": 1.03, "highest_NQR_line_MHz": 0.308}, "Al2": {"Vzz_1e21_V_per_m2": 1.36, "asymmetry": 0.23, "Vzz_axis": "at 90° to its shortest bond (to Al)", "isotope": "27Al", "quadrupole_coupling_size_MHz": 4.81, "highest_NQR_line_MHz": 1.43}, "Al3": {"Vzz_1e21_V_per_m2": 1.23, "asymmetry": 0.36, "Vzz_axis": "at 84° to its shortest bond (to Al)", "isotope": "27Al", "quadrupole_coupling_size_MHz": 4.34, "highest_NQR_line_MHz": 1.27}}}, "structure": {"cell": {"a": 11.031, "b": 4.834, "c": 14, "beta": 102.37}, "sites": [["La", "4i", 0.0064, 0, 0.2602], ["La", "4i", 0.1757, 0, 0.5541], ["La", "4i", 0.3551, 0, 0.8649], ["Ag", "4i", 0.3371, 0, 0.0984], ["Al", "4i", 0.1053, 0, 0.9703], ["Al", "4i", 0.305, 0, 0.2838], ["Al", "4i", 0.4831, 0, 0.59]], "relaxed_in": "r²SCAN", "starting_structure": "a calculated one from the Alexandria database"}, "ground_state": {"method": "r²SCAN", "program": "dft", "energy_above_hull_meV_per_atom": 55, "magnetic_order": "none"}, "notes_on_the_results": {"notes": ["By Löwdin's projections, Al1's p orbital along the axis of Vzz holds 0.81 electrons, and the two across it 0.82 each on average; Al2's p orbital along the axis of Vzz holds 0.77 electrons, and the two across it 0.79 each on average; Al3's p orbital along the axis of Vzz holds 0.75 electrons, and the two across it 0.78 each on average. These counts move charge from anions to cations, so they compare only between sites with like neighbours, and to about 0.03 electron. In our tests an imbalance of under 0.2 electron followed the gradient poorly.", "Where the asymmetry is near 1, Vzz's sign and axis say little."]}, "run_times": {"this_property": ["r²SCAN single point with electric field gradients, 2 runs (14 atoms): 7 s (240 k-points) and 15 s (540 k-points) on 16 vCPUs (AMD EPYC).", "r²SCAN single point (14 atoms, 240 k-points): 10 s on 16 vCPUs (AMD EPYC).", "Together these used 8.5 vCPU-minutes."]}}